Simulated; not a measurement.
{"formula": "MgTiMoO6", "space_group": "P4_2nm", "property": "band gap under pressure", "method": {"name": "r²SCAN, from cells of slightly less and more volume with the shape and atoms relaxed, at 0 K", "program": "dft", "known_error": "In our tests of r²SCAN on nine mostly stiff crystals without moments, the gap's dE/d ln V was on average 1.0 eV from the measured one and its dE/dP 7 meV per GPa, though a soft crystal's error per GPa can be many times that."}, "notes": ["The remaining notes are on the crystal's structure and ground state.", "The gap in r²SCAN is typically 20 to 30% too narrow, by our tests."], "caution": "Some of these results are doubtful; see the notes after them.", "structure": {"cell": {"a": 4.651, "c": 8.913}, "sites": [["Mg", "2a", 0, 0, 0], ["Ti", "2a", 0, 0, 0.3303], ["Mo", "2a", 0, 0, 0.6665], ["O", "4c", 0.1876, 0.1876, 0.5017], ["O", "4c", 0.2017, 0.2017, 0.8175], ["O", "4c", 0.2065, 0.2065, 0.1747]], "relaxed_in": "r²SCAN", "starting_structure": "a calculated one from the Alexandria database"}, "values": {"gap_slope_with_pressure_meV_per_GPa": 10.1, "gap_slope_with_log_volume_eV": -1.88, "least_direct_gap_slope_with_log_volume_eV": -2.89, "hydrostatic_bulk_modulus_GPa": 185}, "ground_state": {"method": "r²SCAN", "program": "dft", "energy_above_hull_meV_per_atom": 78, "band_gap_eV": 1.68, "magnetic_order": "none"}, "notes_on_the_results": {"notes": ["With 2% less and more volume (steps of 0.02 in ln V), and the shape and atoms relaxed, the pressure changes by +3.89 and −3.52 GPa, which is a bulk modulus of 185 GPa. Each 1% of volume changes a by 0.39% and c by 0.23%.", "The r²SCAN gap changes by +39 meV when squeezed and by −36 meV when stretched, so dE/d ln V is −1.88 eV and dE/dP is 10.1 meV per GPa.", "The least direct gap changes by +59 meV when squeezed and by −56 meV when stretched, so its dE/d ln V is −2.89 eV and its dE/dP is 15.6 meV per GPa.", "A small strain leads to a lower energy, so the structure may be unstable, and these results are for it with its symmetry kept."]}, "run_times": {"this_property": ["r²SCAN relaxation in a fixed cell, 5 runs (18 atoms, 192 k-points): from 6 s (1 step) to 22 s (7 steps) on 16 vCPUs (AMD EPYC), summing to 77 s.", "r²SCAN single point with band energies, 3 runs (18 atoms, 75 k-points, bands at 31 k-points): 14 to 15 s each on 4 vCPUs (AMD EPYC), summing to 44 s.", "Together these used 23 vCPU-minutes."]}}